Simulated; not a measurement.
{"subject": "A step of wet etching: the Si–N bond of SiH(OH)₂–NHSiH₃, attacked in water by HF with H₃PO₄, with 3 further water molecules", "context": "The cluster is a free molecule that stands for one site of silicon nitride, with no lattice to hold it. The etchant is met in hot phosphoric acid with a fluoride. Clusters and etchants are crossed systematically, so this needn't be a workable etch, and one step's rate isn't a film's etch rate.", "cluster_smiles": "O[SiH:1](O)[NH:2][SiH3]", "etchant_smiles": "[FH:3].OP(O)(O)=O", "numbered_atoms": "1 is the centre, 2 leaves it, and 3 or an atom like it attacks. Protons on N, O, S and halogens are free to move, so the names are of the starting forms.", "total_charge": 0, "method": {"search": "A learned potential (OrbMol-v2), with a correction for the solvent that we fitted to DFT, searched at random for the complexes, intermediates and saddles, with protons passing directly or by way of the other molecules. It kept only paths on which the named etchant breaks the named bond, though a water may bind the centre too, and which leave the cluster's other bonds whole. So an attack by another of the molecules, on another bond or on a capping group may be faster. Most of that search ran on a quicker network that we taught to copy the potential, which then refined the lowest. All structures are closed shells, so no path by way of radicals, or of the solid's own electrons and holes, was searched.", "structures_and_vibrations": "B3LYP-D4 in PySCF, in a C-PCM continuum of water with SMD's radii (but at least 2 Å for metals), then converged the lowest candidates, followed each saddle downhill to both its ends by relaxations in short steps, and gave the vibrations, by differences of its forces. Its basis is def2-SVP on H to F, and def2-TZVP on heavier atoms without the main groups' f functions, with diffuse functions on N, chalcogens and halogens. Every structure, vibration and energy here is from DFT or beyond. ", "energies": "Final energies are single points by PySCF, in the def2-TZVPD basis with density fitting, in SMD's continuum of water at 25 °C, with SMD18's radii for Br and I and at least 2 Å for each metal. Elements past Kr have def2's scalar-relativistic core potentials, and there is no other relativity, no spin–orbit coupling and no counterpoise correction. The second continuum is C-PCM, with 1.2 times the van der Waals radii (1.32 Å for H, and at least 2.4 Å for metals) and no surface tensions. The values in a vacuum are on the same structures. There most ions with two or more negative charges don't bind their last electrons, which only the basis holds in. CCSD(T) is a composite estimate of its basis limit in a vacuum, with ωB97M-V's solvation energy added: Hartree–Fock in quadruple zeta, MP2's correlation extrapolated from triple and quadruple zeta (both by PySCF), and Psi4's DLPNO-CCSD(T) less its local MP2 in triple zeta, with its normal cut-offs, but for a tight one on pairs and looser ones on triples. The bases are jun-cc-pV(n+d)Z for H, B to F and Al to Cl, cc-pwCVnZ for the d block, and aug-cc-pwCVnZ less its highest diffuse shell for the heavier p block, with core potentials from Cu on. The d block's outer cores and the heavier p block's d shells are correlated, and other cores are frozen. On 14 small reactions of ours, the local approximation was 0.014 eV (0.6% of their mean size) from canonical CCSD(T) on average, and at most 0.04 eV (3%), and bound every complex a little too weakly.", "charges_and_bond_orders": "Charges, Wiberg's bond orders (both in intrinsic atomic orbitals) and frontier levels are ωB97M-V's in SMD. Atoms are numbered by their lines in that point's own structure, and angles are in degrees.", "free_energies": "A free energy adds to each method's energy the zero-point and thermal terms of a rigid rotor and harmonic oscillator, with Grimme's free-rotor entropy for soft modes, at 1 mol/L. Each state is the lowest arrangement that was found for it, with no symmetry number or entropy of conformers, so values are for one bond. Changes of conformer and of hydrogen bonds, the moves of protons away from an intermediate's centre or within the reactants' and products' complexes, and a metal's uptake of water are all taken to be fast.", "barriers_and_rates": "The barrier is the largest rise in free energy along the path, from the separate reactants, their complex, or any intermediate that is reached before that rise's top. B3LYP-D4, with estimated thermal terms, judges which minima off the path are so reached. But where such a minimum seemed deep enough to raise the barrier, and its way in lay within about 30 kJ/mol of that top, ωB97M-V at 25 °C settles it for all methods. Every method's barrier is along the path that is lowest by ωB97M-V, which needn't be its own lowest. Rates are Eyring's, with no tunnelling or recrossing. The continuum is that of pure water at 25 °C at every temperature, which is a rough stand-in for a hot or concentrated bath, and its own entropy is counted in the energy. Bringing molecules together costs a gas's entropy here, so a barrier from the separate reactants probably grows too fast with temperature, by roughly 15 kJ/mol in 100 K, and these rates give no reliable activation energy."}, "known_errors": "These calculations missed their check against measurements, in every method. On 31 measured rates of molecules in water, ωB97M-V's barriers are 13 kJ/mol (17%) off on average, which is over a hundredfold in rate. It orders 49 of 53 clearly different pairs of molecules' rates rightly, but its differences are about as far off as the measured ones are large. Against 19 etch rates of Si, Ge and their compounds, each taken as one site's barrier, it's 27 kJ/mol (30%) off, and orders only 16 of 21 clear pairs rightly, so it doesn't predict selectivities. Its 22 activation energies are 30 kJ/mol (51%) too low on average. No molecule tested an oxidation, fluoride's attack on Si, or any bond of Si or Ge but Si–O, and nothing tested HfO₂, ZrO₂, a low-k film or any III–V compound but AlN. For Si–N bonds, ωB97M-V's barriers are 38 kJ/mol (40%) too low on average against six etch rates of silicon nitride, and they wrongly make it faster than silica in dilute HF. In our own tests, three new searches in place of the one, with an earlier and less thorough way of following them up, moved 102 barriers by 4 kJ/mol (6%) on average, 13 of them by over 10, and by at most 26. Converging and vibrating the structures again in a triple-zeta basis on every atom moved 21 smaller cases' barriers by 1.2 kJ/mol (1.4%) on average, and by at most 4. The forces leave out the grid's response. Adding it, on a finer grid, moved 34 structures' free energies by 0.3 kJ/mol on average (0.4% of a typical barrier), and by at most 3.", "separate_reactants": {"about": "The zero of every level is the cluster alone at 1 mol/L, and the etchant together with its waters at 1 mol/L, each in the continuum. That leaves out the coming together of HF and H₃PO₄ from a dilute bath, whose free energy is +3 kJ/mol by ωB97M-V at 1 mol/L, from three waters round each.", "cluster": {"centre": "Si2", "centre's_charge": 1.65, "centre's_neighbours": [{"atoms": "Si2–N4", "group": "NH(Si), which leaves", "length_ang": 1.708, "bond_order": 0.79, "charge": -1.21, "hydrogen_bonds_accepted": 0}, {"atoms": "Si2–O1", "group": "OH", "length_ang": 1.649, "bond_order": 0.76, "charge": -0.91, "hydrogen_bonds_accepted": 0, "angle_from_the_leaving_atom": 112}, {"atoms": "Si2–O3", "group": "OH", "length_ang": 1.65, "bond_order": 0.73, "charge": -0.92, "hydrogen_bonds_accepted": 0, "angle_from_the_leaving_atom": 103}, {"atoms": "Si2–H7", "group": "H", "length_ang": 1.475, "bond_order": 0.84, "charge": -0.22, "angle_from_the_leaving_atom": 116}], "highest_filled_eV": -9.888, "lowest_empty_eV": 0.871}, "etchant_with_its_waters": {"molecules": "H₃PO₄ + HF + 3 H₂O", "highest_filled_eV": -11.449}}, "mechanism": "associative: the centre takes a new group, and the bond breaks afterwards", "lowest_path_found": [{"point": "the reactants' complex", "molecules": "Si₂H₈NO₂⁺ + H₃PO₄ + F⁻ + 3 H₂O", "free_energy_at_25_C_kJ_per_mol": {"ωB97M-V": 21.5, "PBE0-D3(BJ)": 10.7, "r²SCAN-D4": 10.0, "LC-ωPBE-D3(BJ)": 15.6, "ωB97M-V in C-PCM": 23.2}, "energy_without_thermal_terms_by_ωB97M-V_kJ_per_mol": -45.4, "centre": "Si2", "centre's_charge": 1.64, "centre's_neighbours": [{"atoms": "Si2–N4", "group": "NH₂(Si), which leaves", "length_ang": 1.843, "bond_order": 0.55, "charge": -0.98, "hydrogen_bonds_accepted": 0}, {"atoms": "Si2–O1", "group": "OH", "length_ang": 1.624, "bond_order": 0.81, "charge": -0.91, "hydrogen_bonds_accepted": 0, "angle_from_the_leaving_atom": 104}, {"atoms": "Si2–O3", "group": "OH", "length_ang": 1.605, "bond_order": 0.87, "charge": -0.93, "hydrogen_bonds_accepted": 0, "angle_from_the_leaving_atom": 108}, {"atoms": "Si2–H16", "group": "H", "length_ang": 1.464, "bond_order": 0.88, "charge": -0.17, "angle_from_the_leaving_atom": 106}], "imaginary_modes_counted_as_real_per_cm": ["7i"]}, {"point": "saddle 1", "what": "Between the two ends of its descents, Si2–F6 forms, H30 moves from O14 to O7 and H31 moves from F6 to O14.", "unstable_mode_per_cm": "193i", "that_mode_mostly_changes": ["Si2–F6", "O14–H31", "F6–H31"], "free_energy_at_25_C_kJ_per_mol": {"ωB97M-V": 39.3, "PBE0-D3(BJ)": 38.9, "r²SCAN-D4": 30.9, "LC-ωPBE-D3(BJ)": 38.4, "ωB97M-V in C-PCM": 47.3}, "energy_without_thermal_terms_by_ωB97M-V_kJ_per_mol": -34.2, "centre": "Si2", "centre's_charge": 1.61, "centre's_neighbours": [{"atoms": "Si2–N4", "group": "NH₂(Si), which leaves", "length_ang": 1.886, "bond_order": 0.51, "charge": -0.96, "hydrogen_bonds_accepted": 0}, {"atoms": "Si2–O1", "group": "OH", "length_ang": 1.637, "bond_order": 0.76, "charge": -0.89, "hydrogen_bonds_accepted": 1, "angle_from_the_leaving_atom": 94}, {"atoms": "Si2–O3", "group": "OH", "length_ang": 1.626, "bond_order": 0.81, "charge": -0.92, "hydrogen_bonds_accepted": 0, "angle_from_the_leaving_atom": 101}, {"atoms": "Si2–F6", "group": "FH", "length_ang": 2.278, "bond_order": 0.18, "charge": -0.56, "hydrogen_bonds_accepted": 0, "angle_from_the_leaving_atom": 174}, {"atoms": "Si2–H16", "group": "H", "length_ang": 1.46, "bond_order": 0.87, "charge": -0.17, "angle_from_the_leaving_atom": 99}], "other_changing_bonds": [{"atoms": "F6–H31", "length_ang": 1.114, "bond_order": 0.43}, {"atoms": "O14–H31", "length_ang": 1.241, "bond_order": 0.39}]}, {"point": "intermediate 1", "what": "an adduct", "molecules": "Si₂H₈NO₂F + H₃PO₄ + 3 H₂O", "free_energy_at_25_C_kJ_per_mol": {"ωB97M-V": -18.0, "PBE0-D3(BJ)": -15.7, "r²SCAN-D4": -20.8, "LC-ωPBE-D3(BJ)": -17.8, "ωB97M-V in C-PCM": -10.9}, "energy_without_thermal_terms_by_ωB97M-V_kJ_per_mol": -94.6, "centre": "Si2", "centre's_charge": 1.65, "centre's_neighbours": [{"atoms": "Si2–N4", "group": "NH₂(Si), which leaves", "length_ang": 2.056, "bond_order": 0.38, "charge": -0.94, "hydrogen_bonds_accepted": 0}, {"atoms": "Si2–O1", "group": "OH", "length_ang": 1.672, "bond_order": 0.7, "charge": -0.88, "hydrogen_bonds_accepted": 1, "angle_from_the_leaving_atom": 86}, {"atoms": "Si2–O3", "group": "OH", "length_ang": 1.674, "bond_order": 0.68, "charge": -0.87, "hydrogen_bonds_accepted": 1, "angle_from_the_leaving_atom": 85}, {"atoms": "Si2–F6", "group": "F", "length_ang": 1.693, "bond_order": 0.52, "charge": -0.64, "hydrogen_bonds_accepted": 0, "angle_from_the_leaving_atom": 178}, {"atoms": "Si2–H16", "group": "H", "length_ang": 1.474, "bond_order": 0.83, "charge": -0.23, "angle_from_the_leaving_atom": 85}]}, {"point": "held point 1", "what": "No lower saddle was found for this part, in which Si2–N4 breaks. In its place this is the structure relaxed with Si2–N4 held apart, from which DFT falls to the bonded side when it's let go.", "force_left_on_that_bond_eV_per_ang": 0.1, "free_energy_at_25_C_kJ_per_mol": {"ωB97M-V": -12.6, "PBE0-D3(BJ)": -9.9, "r²SCAN-D4": -16.0, "LC-ωPBE-D3(BJ)": -8.8, "ωB97M-V in C-PCM": -8.2}, "energy_without_thermal_terms_by_ωB97M-V_kJ_per_mol": -71.7, "centre": "Si2", "centre's_charge": 1.73, "centre's_neighbours": [{"atoms": "Si2–N4", "group": "NH₂(Si), which leaves", "length_ang": 3.417, "bond_order": 0.03, "charge": -1.03, "hydrogen_bonds_accepted": 0}, {"atoms": "Si2–O1", "group": "OH", "length_ang": 1.631, "bond_order": 0.77, "charge": -0.91, "hydrogen_bonds_accepted": 1, "angle_from_the_leaving_atom": 78}, {"atoms": "Si2–O3", "group": "OH", "length_ang": 1.636, "bond_order": 0.74, "charge": -0.89, "hydrogen_bonds_accepted": 1, "angle_from_the_leaving_atom": 77}, {"atoms": "Si2–F6", "group": "F", "length_ang": 1.621, "bond_order": 0.62, "charge": -0.59, "hydrogen_bonds_accepted": 0, "angle_from_the_leaving_atom": 172}, {"atoms": "Si2–H16", "group": "H", "length_ang": 1.459, "bond_order": 0.86, "charge": -0.2, "angle_from_the_leaving_atom": 64}]}, {"point": "the products' complex", "molecules": "H₂PO₄⁻ + SiH₃O₂F + SiH₆N⁺ + 3 H₂O", "free_energy_at_25_C_kJ_per_mol": {"ωB97M-V": -50.7, "PBE0-D3(BJ)": -54.6, "r²SCAN-D4": -56.3, "LC-ωPBE-D3(BJ)": -51.1, "ωB97M-V in C-PCM": -43.5}, "energy_without_thermal_terms_by_ωB97M-V_kJ_per_mol": -123.4, "centre": "Si2", "centre's_charge": 1.72, "centre's_neighbours": [{"atoms": "Si2–N4", "group": "NH₃(Si), which leaves", "length_ang": 3.924, "bond_order": 0, "charge": -0.79, "hydrogen_bonds_accepted": 0}, {"atoms": "Si2–O1", "group": "OH", "length_ang": 1.625, "bond_order": 0.81, "charge": -0.94, "hydrogen_bonds_accepted": 0}, {"atoms": "Si2–O3", "group": "OH", "length_ang": 1.62, "bond_order": 0.82, "charge": -0.94, "hydrogen_bonds_accepted": 0}, {"atoms": "Si2–F6", "group": "F", "length_ang": 1.633, "bond_order": 0.58, "charge": -0.6, "hydrogen_bonds_accepted": 0}, {"atoms": "Si2–H16", "group": "H", "length_ang": 1.464, "bond_order": 0.87, "charge": -0.2}]}], "barrier": {"at_25_C_kJ_per_mol": {"ωB97M-V": 39.3, "PBE0-D3(BJ)": 38.9, "r²SCAN-D4": 30.9, "LC-ωPBE-D3(BJ)": 38.4, "ωB97M-V in C-PCM": 47.3}, "range_over_the_methods_kJ_per_mol": 16.4, "that_range_as_percent_of_ωB97M-V's_barrier": 42, "by_ωB97M-V_it_runs": "from the separate reactants to saddle 1", "its_parts_by_ωB97M-V_kJ_per_mol": {"energy_in_a_vacuum": -83.4, "the_continuum": 49.3, "zero_point_energy": 14.4, "thermal_enthalpy": -4.2, "minus_T_times_entropy": 63.2}, "the_same_rise_by_the_structures'_B3LYP-D4_kJ_per_mol": 37.4}, "rates": [{"celsius": 25, "barrier_by_ωB97M-V_kJ_per_mol": 39.3, "log10_of_the_rate_per_second_with_1_mol_per_L_of_etchant_with_its_parts_together": {"ωB97M-V": 5.9, "PBE0-D3(BJ)": 6.0, "r²SCAN-D4": 7.4, "LC-ωPBE-D3(BJ)": 6.1, "ωB97M-V in C-PCM": 4.5}}, {"celsius": 80, "barrier_by_ωB97M-V_kJ_per_mol": 51.0, "log10_of_the_rate_per_second_with_1_mol_per_L_of_etchant_with_its_parts_together": {"ωB97M-V": 5.3, "PBE0-D3(BJ)": 5.4, "r²SCAN-D4": 6.6, "LC-ωPBE-D3(BJ)": 5.5, "ωB97M-V in C-PCM": 4.1}}, {"celsius": 160, "barrier_by_ωB97M-V_kJ_per_mol": 68.1, "log10_of_the_rate_per_second_with_1_mol_per_L_of_etchant_with_its_parts_together": {"ωB97M-V": 4.7, "PBE0-D3(BJ)": 4.8, "r²SCAN-D4": 5.8, "LC-ωPBE-D3(BJ)": 4.9, "ωB97M-V in C-PCM": 3.8}}], "ways_into_side_wells": [{"from": "the reactants' complex", "to": "an adduct", "point": "held point 2", "what": "No lower saddle was found for this part, in which Si2–O11 forms. In its place this is the structure relaxed with Si2–O11 held apart, from which DFT falls to the bonded side when it's let go.", "force_left_on_that_bond_eV_per_ang": 0.05, "free_energy_at_25_C_kJ_per_mol": {"ωB97M-V": 56.3, "PBE0-D3(BJ)": 46.8, "r²SCAN-D4": 42.3, "LC-ωPBE-D3(BJ)": 50.3, "ωB97M-V in C-PCM": 70.0}, "energy_without_thermal_terms_by_ωB97M-V_kJ_per_mol": -18.0, "centre": "Si2", "centre's_charge": 1.64, "centre's_neighbours": [{"atoms": "Si2–N4", "group": "NH₂(Si), which leaves", "length_ang": 1.855, "bond_order": 0.55, "charge": -0.95, "hydrogen_bonds_accepted": 0}, {"atoms": "Si2–O1", "group": "OH", "length_ang": 1.621, "bond_order": 0.8, "charge": -0.91, "hydrogen_bonds_accepted": 1, "angle_from_the_leaving_atom": 100}, {"atoms": "Si2–O3", "group": "OH", "length_ang": 1.606, "bond_order": 0.86, "charge": -0.93, "hydrogen_bonds_accepted": 0, "angle_from_the_leaving_atom": 106}, {"atoms": "Si2–O11", "group": "O(P)", "length_ang": 3.368, "bond_order": 0.03, "charge": -1.11, "hydrogen_bonds_accepted": 0, "angle_from_the_leaving_atom": 172}, {"atoms": "Si2–H16", "group": "H", "length_ang": 1.466, "bond_order": 0.85, "charge": -0.18, "angle_from_the_leaving_atom": 103}]}, {"from": "an adduct", "to": "an adduct", "point": "saddle 2", "what": "Between the two ends of its descents, Si2–F6 forms, H23 moves from O13 to O7, H24 moves from F6 to O13, H25 moves from O12 to O1 and H28 moves from O11 to O12.", "unstable_mode_per_cm": "176i", "that_mode_mostly_changes": ["Si2–F6", "O13–H24", "F6–H24"], "free_energy_at_25_C_kJ_per_mol": {"ωB97M-V": 58.8, "PBE0-D3(BJ)": 55.0, "r²SCAN-D4": 45.1, "LC-ωPBE-D3(BJ)": 51.8, "ωB97M-V in C-PCM": 69.6}, "energy_without_thermal_terms_by_ωB97M-V_kJ_per_mol": -23.2, "centre": "Si2", "centre's_charge": 1.57, "centre's_neighbours": [{"atoms": "Si2–N4", "group": "NH₂(Si), which leaves", "length_ang": 1.993, "bond_order": 0.43, "charge": -0.93, "hydrogen_bonds_accepted": 0}, {"atoms": "Si2–O1", "group": "OH", "length_ang": 1.716, "bond_order": 0.61, "charge": -0.87, "hydrogen_bonds_accepted": 1, "angle_from_the_leaving_atom": 93}, {"atoms": "Si2–O3", "group": "OH", "length_ang": 1.753, "bond_order": 0.59, "charge": -0.85, "hydrogen_bonds_accepted": 2, "angle_from_the_leaving_atom": 167}, {"atoms": "Si2–F6", "group": "FH", "length_ang": 2.288, "bond_order": 0.18, "charge": -0.57, "hydrogen_bonds_accepted": 0, "angle_from_the_leaving_atom": 80}, {"atoms": "Si2–O9", "group": "O(P)", "length_ang": 1.717, "bond_order": 0.57, "charge": -0.98, "hydrogen_bonds_accepted": 0, "angle_from_the_leaving_atom": 85}, {"atoms": "Si2–H16", "group": "H", "length_ang": 1.485, "bond_order": 0.82, "charge": -0.23, "angle_from_the_leaving_atom": 87}], "other_changing_bonds": [{"atoms": "F6–H24", "length_ang": 1.122, "bond_order": 0.43}, {"atoms": "O11–H28", "length_ang": 1.452, "bond_order": 0.24}, {"atoms": "O12–H25", "length_ang": 1.021, "bond_order": 0.67}, {"atoms": "O12–H28", "length_ang": 1.059, "bond_order": 0.59}, {"atoms": "O13–H24", "length_ang": 1.236, "bond_order": 0.4}]}], "net_reaction": {"about": "That bond's reaction with the neutral reagent, between separate molecules in the continuum with no explicit water, each at 1 mol/L but for water, which is pure. Against eight measured equilibria, ωB97M-V's net reactions are 28 kJ/mol (109%) too favourable for the four in which HF replaces a borate's OH, and 6 (47%) off on average for the rest. Against the NBS tables (Wagman et al., J. Phys. Chem. Ref. Data 11, Suppl. 2, 1982), ωB97M-V in SMD hydrates a lone HF 14 kJ/mol (43%) too weakly, and a water 4 kJ/mol (16%) too strongly, which by itself makes the side with HF too high.", "smiles": "F + O[SiH](O)N[SiH3] >> N[SiH3] + O[SiH](O)F", "free_energy_at_25_C_kJ_per_mol": {"ωB97M-V": -73.5, "PBE0-D3(BJ)": -69.2, "r²SCAN-D4": -76.9, "LC-ωPBE-D3(BJ)": -69.1, "CCSD(T)": -72.3, "ωB97M-V in C-PCM": -74.9}, "energy_without_thermal_terms_by_ωB97M-V_kJ_per_mol": -65.8}, "other_saddles_or_held_points": {"about": "These are the structures' own B3LYP-D4 energies, with no thermal terms, above the reactants' complex. None is on the paths above.", "list": [{"between": ["intermediate 1", "an adduct"], "is_a_saddle": true, "energy_kJ_per_mol": 30.8, "changing_bonds_ang": ["Si–O 2.30"]}, {"between": ["an adduct", "an adduct"], "is_a_saddle": true, "energy_kJ_per_mol": 34.3, "changing_bonds_ang": ["Si–F 2.36", "F–H 1.13", "O–H 1.23"]}, {"between": ["intermediate 1", "an adduct"], "is_a_saddle": true, "energy_kJ_per_mol": 36.8, "changing_bonds_ang": ["N–H 1.36", "O–H 1.17"]}, {"between": ["the reactants' complex", "an adduct"], "is_a_saddle": true, "energy_kJ_per_mol": 44.8, "changing_bonds_ang": ["Si–F 2.30", "F–H 1.27", "O–H 1.10"]}]}, "starts_in_the_search": 9229, "series": ["Si(OH)₂R–NHSiH₃, in which what changes is the group R on the centre", "SiH(OH)₂–NHSiH₃ with each etchant"], "structures_ang": {"the separate cluster": ["O 0.982 -0.563 -2.240", "Si -0.048 -0.750 -0.965", "O -1.412 0.172 -1.075", "N 0.648 -0.229 0.505", "Si -0.038 0.747 1.766", "H 1.426 0.293 -2.352", "H -0.391 -2.183 -1.034", "H -2.083 -0.057 -1.736", "H 1.610 -0.528 0.670", "H -1.376 0.244 2.165", "H -0.198 2.170 1.367", "H 0.881 0.684 2.928"], "the reactants' complex": ["O -0.033 -2.309 -0.379", "Si -0.475 -2.564 1.163", "O 0.416 -1.877 2.308", "N -2.164 -1.833 1.258", "Si -3.417 -2.394 0.042", "F 1.681 0.264 2.015", "O -0.110 0.355 -1.017", "P -0.803 1.418 -0.066", "O -1.197 2.667 -0.924", "O 0.287 1.934 0.922", "O -2.002 0.802 0.564", "O 0.882 3.590 -2.168", "O 3.614 0.400 0.219", "O 2.176 1.149 -1.898", "H -0.018 -1.381 -0.714", "H -0.635 -3.999 1.406", "H 0.924 -1.003 2.191", "H -2.531 -1.938 2.217", "H -3.034 -1.776 -1.238", "H -4.717 -1.915 0.545", "H -3.333 -3.867 0.005", "H 2.933 0.331 0.938", "H -2.074 -0.784 1.110", "H -0.410 3.102 -1.411", "H 0.870 1.214 1.410", "H 1.482 2.810 -2.098", "H 1.329 4.305 -1.689", "H 4.261 1.046 0.541", "H 2.792 0.905 -1.147", "H 0.790 0.639 -1.413", "H 2.518 0.708 -2.690"], "saddle 1": ["O -0.063 0.764 -1.065", "Si 1.191 1.263 -0.139", "O 1.759 0.258 1.005", "N 0.116 2.406 0.907", "Si -1.168 3.366 0.048", "F 2.452 0.023 -1.574", "O -0.174 -2.721 -0.606", "P -0.920 -2.105 0.553", "O -1.914 -0.972 0.014", "O -1.938 -3.152 1.196", "O -0.085 -1.566 1.683", "O -1.062 0.732 2.858", "O -0.206 -1.142 -2.892", "O 2.359 -2.265 -1.025", "H -0.790 -0.152 2.511", "H 2.150 2.243 -0.640", "H -2.449 -3.674 0.553", "H 0.732 3.040 1.435", "H -2.318 2.468 -0.147", "H -0.588 3.837 -1.224", "H -1.509 4.499 0.933", "H 1.143 -0.459 1.319", "H 2.874 -2.430 -0.218", "H -1.415 -0.217 -0.383", "H 0.048 0.137 -1.836", "H -2.030 0.732 2.809", "H -0.234 -1.828 -2.185", "H 0.567 -1.366 -3.432", "H -0.350 1.820 1.651", "H 1.397 -2.480 -0.801", "H 2.424 -1.058 -1.307"], "intermediate 1": ["O -0.036 1.484 -1.463", "Si 0.894 1.532 -0.074", "O 0.604 0.311 1.035", "N -0.711 2.473 0.804", "Si -0.639 2.582 2.597", "F 2.245 0.784 -0.766", "O -3.398 -1.985 -0.699", "P -2.144 -1.205 -0.668", "O -2.337 0.195 -1.366", "O -1.675 -0.973 0.820", "O -0.921 -1.838 -1.434", "O 2.299 -1.809 1.227", "O 0.620 -0.385 -3.313", "O 0.572 -3.452 -0.144", "H 2.483 -2.082 2.141", "H 1.654 2.738 0.299", "H -0.799 -0.487 0.940", "H -1.583 2.008 0.521", "H 0.779 2.736 2.983", "H -1.233 1.351 3.147", "H -1.413 3.770 3.023", "H 1.279 -0.411 1.086", "H 1.248 -2.918 0.342", "H -1.500 0.750 -1.437", "H 0.345 0.952 -2.208", "H 3.171 -1.691 0.817", "H 0.061 -0.992 -2.782", "H 0.158 -0.296 -4.161", "H -0.765 3.406 0.380", "H -0.331 -2.509 -0.918", "H 1.073 -4.041 -0.730"], "held point 1": ["O 0.430 1.370 -1.607", "Si 1.439 1.360 -0.325", "O 1.004 0.245 0.789", "N -1.411 2.664 1.035", "Si -1.001 2.718 2.704", "F 2.902 0.908 -0.859", "O -3.421 -1.549 -0.506", "P -2.067 -0.968 -0.592", "O -2.109 0.423 -1.339", "O -1.460 -0.747 0.847", "O -1.012 -1.809 -1.403", "O 2.375 -2.003 1.108", "O 0.633 -0.601 -3.309", "O 0.397 -3.493 -0.122", "H 2.556 -2.245 2.032", "H 1.567 2.697 0.245", "H -0.537 -0.357 0.872", "H -2.086 1.977 0.703", "H 0.309 3.402 2.858", "H -0.907 1.325 3.200", "H -1.969 3.443 3.581", "H 1.570 -0.569 0.931", "H 1.150 -3.021 0.309", "H -1.229 0.879 -1.432", "H 0.574 0.686 -2.337", "H 3.241 -2.011 0.668", "H 0.000 -1.145 -2.791", "H 0.203 -0.451 -4.165", "H -1.488 3.526 0.498", "H -0.454 -2.506 -0.881", "H 0.802 -4.149 -0.711"], "the products' complex": ["O -2.745 1.367 -0.264", "Si -2.964 1.779 1.292", "O -1.961 2.938 1.816", "N -0.452 -1.219 0.984", "Si -1.605 -2.421 0.246", "F -2.690 0.446 2.195", "O 2.142 1.388 0.276", "P 0.840 2.065 -0.323", "O -0.156 0.983 -0.710", "O 1.307 2.831 -1.658", "O 0.374 3.120 0.627", "O 2.074 -2.407 1.127", "O 0.759 -0.758 -2.621", "O 2.883 -0.819 -0.970", "H -1.800 1.228 -0.556", "H -4.361 2.147 1.530", "H 2.488 -1.893 0.394", "H -0.298 -0.384 0.362", "H -0.957 -2.860 -1.004", "H -1.739 -3.513 1.227", "H -2.873 -1.713 0.007", "H -0.786 -0.855 1.886", "H 2.466 0.567 -0.209", "H -1.056 3.029 1.387", "H 1.570 2.241 -2.385", "H 2.594 -2.188 1.916", "H 0.497 -1.649 1.144", "H 0.228 -1.569 -2.631", "H 0.304 -0.153 -1.987", "H 2.181 -0.899 -1.672", "H 3.738 -0.831 -1.427"], "held point 2": ["O -0.558 -0.778 -0.557", "Si -1.237 -1.203 0.853", "O -0.680 -0.475 2.172", "N -0.678 -2.968 0.955", "Si -0.936 -4.023 -0.544", "F 0.899 1.487 2.031", "O -0.695 1.693 -1.277", "P -1.490 2.533 -0.290", "O -1.995 3.802 -1.135", "O -0.492 3.219 0.748", "O -2.614 1.839 0.406", "O 2.176 -1.313 -0.527", "O 2.659 1.065 0.367", "O 1.859 2.363 -1.680", "H -0.621 0.184 -0.890", "H -2.698 -1.321 0.844", "H -0.025 0.297 2.137", "H 0.324 -2.986 1.207", "H 0.165 -3.686 -1.460", "H -2.263 -3.641 -1.059", "H -0.885 -5.415 -0.063", "H 1.938 1.233 1.097", "H -1.146 -3.409 1.763", "H -2.636 4.361 -0.664", "H 0.045 2.561 1.288", "H 2.598 -1.490 -1.382", "H 1.219 -1.195 -0.722", "H 2.395 1.651 -0.441", "H 2.537 0.106 0.040", "H 1.952 3.326 -1.622", "H 0.882 2.181 -1.593"], "saddle 2": ["O 0.105 2.034 -0.524", "Si -0.894 0.640 -0.571", "O -0.298 -0.127 -2.030", "N -1.787 1.105 1.150", "Si -0.834 0.981 2.678", "F -2.268 -1.171 -0.317", "O 0.917 -2.490 1.402", "P 1.248 -1.432 0.384", "O 0.144 -0.312 0.410", "O 1.128 -2.078 -1.075", "O 2.603 -0.769 0.550", "O 2.628 1.447 -0.623", "O -1.668 -2.797 1.282", "O 2.133 0.727 -3.052", "H -0.119 2.729 -1.160", "H -2.129 1.126 -1.238", "H 0.599 -1.468 -1.667", "H -2.621 0.508 1.207", "H 0.491 1.591 2.476", "H -0.773 -0.434 3.081", "H -1.583 1.754 3.698", "H -0.963 -0.207 -2.729", "H -0.659 -2.733 1.400", "H -1.989 -1.941 0.450", "H 1.671 1.776 -0.487", "H 2.610 1.179 -1.608", "H -2.061 -2.564 2.139", "H 2.681 0.529 -0.097", "H -2.159 2.055 1.032", "H 1.237 0.397 -2.790", "H 2.612 -0.054 -3.370"]}, "run_times": ["search by a learned potential (OrbMol-v2) plus a model of solvation (31 atoms): 512 s on 32 vCPUs (AMD EPYC).", "convergence of saddles, with the descents to their ends, by B3LYP-D4 in C-PCM water, in PySCF, 8 runs (31 atoms): 606 to 1,415 s each on 16 vCPUs (AMD EPYC, Intel Xeon).", "relaxation of the lowest candidates by B3LYP-D4 in C-PCM water, in PySCF, 4 runs (31 atoms): 335 to 716 s each on 16 vCPUs (AMD EPYC, Intel Xeon).", "vibrations by B3LYP-D4 in C-PCM water, in PySCF, 8 runs (31 atoms): 622 to 1,570 s each on 32 vCPUs (AMD EPYC).", "def2-TZVPD single points in PySCF, in four functionals in SMD water, and in ωB97M-V also in C-PCM and a vacuum, 12 runs (31 atoms): 742 to 1,507 s each on 8 vCPUs (AMD EPYC, Intel Xeon).", "search by a learned potential (OrbMol-v2) plus a model of solvation, 3 runs (12 to 19 atoms): 86 to 689 s each on 16 vCPUs (AMD EPYC, Intel Xeon).", "relaxation of the lowest candidates by B3LYP-D4 in C-PCM water, in PySCF, 4 runs (2 to 12 atoms): 12 to 125 s each on 4 vCPUs (AMD EPYC).", "vibrations by B3LYP-D4 in C-PCM water, in PySCF, 4 runs (2 to 12 atoms): 7 to 187 s each on 4 vCPUs (AMD EPYC).", "relaxation of the lowest candidates by B3LYP-D4 in C-PCM water, in PySCF, 2 runs (19 atoms): 194 to 320 s each on 8 vCPUs (AMD EPYC, Intel Xeon).", "vibrations by B3LYP-D4 in C-PCM water, in PySCF, 2 runs (19 atoms): 299 to 307 s each on 16 vCPUs (AMD EPYC, Intel Xeon).", "def2-TZVPD single points in PySCF, in four functionals in SMD water, and in ωB97M-V also in C-PCM and a vacuum, 6 runs (2 to 19 atoms): 11 to 429 s each on 4 vCPUs (AMD EPYC).", "search by a learned potential (OrbMol-v2) plus a model of solvation, 3 runs (2 to 7 atoms): 11 to 138 s each on 4 vCPUs (AMD EPYC)."]}